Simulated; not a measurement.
{"formula": "SrTbAl3O7", "space_group": "Cmm2", "property": "Bader charges", "method": {"name": "r²SCAN, with Bader's analysis of the density", "program": "our DFT code", "known_error": "In our tests on ten compounds of lanthanides with 4f in the core, our DFT code's charge on the lanthanide was 0.03 to 0.08 e higher than VASP's, and no other element's differed by more."}, "notes": ["Sites are numbered by element in the order of the structure's list, and are given only where an element's atoms differ by 0.05 e or more.", "A Bader charge is not an oxidation state: in a salt it's usually smaller, and in an alloy it also counts how the atoms share the space.", "Our own script averages the atoms' charges, and gives any maximum of the density on a bond between two like atoms of a non-metal or metalloid to those atoms.", "The remaining notes are on the crystal's structure and ground state.", "Tb is calculated as trivalent, with its 4f electrons held in the core, so their moment and levels are left out. Its PAW file is pslibrary's, regenerated with an added f projector that was set by agreement with VASP.", "Tb's filled 4f level can really lie above the anions' bands, and narrow the gap greatly.", "The gap in r²SCAN is usually too narrow, unless a real 4f level lies inside it."], "structure": {"cell": {"a": 10.925, "b": 11.103, "c": 5.123}, "sites": [["Sr", "4e", 0, 0.161, 0], ["Tb", "4d", 0.3404, 0, 0.0263], ["Al", "4c", 0.25, 0.25, 0.5012], ["Al", "4d", 0.1493, 0, 0.47], ["Al", "4e", 0, 0.36, 0.5498], ["O", "2a", 0, 0, 0.3566], ["O", "2b", 0, 0.5, 0.7115], ["O", "4d", 0.1612, 0, 0.8051], ["O", "4e", 0, 0.3739, 0.2112], ["O", "8f", 0.1259, 0.2903, 0.6962], ["O", "8f", 0.22, 0.1221, 0.3045]], "relaxed_in": "r²SCAN", "starting_structure": "a guess, made by putting other elements into another crystal's structure, and relaxing or resizing it with learned potentials"}, "values": {"mean_charges_e": {"Sr": 1.65, "Tb": 2.26, "Al": 2.55, "O": -1.65}, "charges_of_unlike_sites_e": {"O1": -1.7, "O2": -1.65, "O3": -1.59, "O4": -1.59, "O5": -1.69, "O6": -1.67}, "mean_basin_volumes_Å3": {"Sr": 16.9, "Tb": 14.4, "Al": 3.5, "O": 16.2}}, "ground_state": {"method": "r²SCAN", "program": "our DFT code", "energy_above_hull_meV_per_atom": 19, "magnetic_order_without_4f_moments": "none"}, "run_times": {"this_property": ["Our DFT code, r²SCAN single point with Bader charges (24 atoms, 128 k-points): 27 s on 4 vCPUs (AMD EPYC)."]}}